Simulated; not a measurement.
{"formula": "InPO4", "space_group": "Cmcm", "property": "effective masses", "method": {"name": "r²SCAN without spin–orbit coupling or phonons, as the bare bands' conductivity masses, averaged over each edge's carriers at 300 K", "program": "The DFT code and BoltzTraP2 26.3.1", "known_error": "We have no test on bands as narrow as its holes', whose masses depend strongly on the functional, and whose real carriers often hop as small polarons, while in our tests the electrons' masses of 12 semiconductors were 8% off HSE06's."}, "notes": ["A carrier's mass is the harmonic mean over directions.", "The distance to the next band is the least at one k-point, among the states within 0.1 eV of the edge.", "Coordinates of k are in the reciprocal axes of the conventional cell.", "The remaining notes are on the crystal's structure and ground state.", "A crystal with this formula and space group has been made, but this one began from another, predicted structure, and needn't have the same arrangement of atoms.", "The gap in r²SCAN is typically 20 to 30% too narrow, by our tests."], "caution": "Some of these results are doubtful; see the notes after them.", "structure": {"cell": {"a": 6.588, "b": 6.949, "c": 6.412}, "sites": [["In", "4c", 0, 0.0984, 0.25], ["P", "4c", 0, 0.6687, 0.25], ["O", "8f", 0, 0.1879, 0.5637], ["O", "8g", 0.1869, 0.5407, 0.25]], "relaxed_in": "r²SCAN", "starting_structure": "a calculated one from the Alexandria database"}, "values": {"electron_mass_mₑ": 0.41, "electron_masses_by_direction_mₑ": {"along c": 0.36, "along a": 0.4, "along b": 0.48}, "electron_density_of_states_mass_mₑ": 0.4, "effective_density_of_conduction_states_at_300_K_per_cm3": 6.4e+18, "conduction_bottom_at": "Γ", "distance_to_the_next_conduction_band_eV": 1.15, "hole_mass_mₑ": 4.1, "hole_masses_by_direction_mₑ": {"along a": 2.1, "along b": 4.9, "along c": 17}, "hole_density_of_states_mass_mₑ": 9.7, "effective_density_of_valence_states_at_300_K_per_cm3": 7.6e+20, "valence_top_at": "near k = (0, 1, 0.29)", "distance_to_the_next_valence_band_eV": 0.0}, "ground_state": {"method": "r²SCAN", "program": "dft", "energy_above_hull_meV_per_atom": 53, "magnetic_order": "none"}, "notes_on_the_results": {"notes": ["HSE06 puts the valence top at zone-boundary point k = (0, 1, 0.5), so the holes' masses may differ from these.", "The remaining notes are on the crystal's structure and ground state.", "The crystal lies 53 meV per atom above another structure of this formula, a measured one (COD 2310636) in space group Cmcm too but with its atoms arranged differently."]}, "run_times": {"this_property": ["r²SCAN single point with band energies, 3 runs (12 atoms, 72 k-points): from 7 s (bands at 1 k-point) to 11 s (bands at 80 k-points) on 4 vCPUs (AMD EPYC), summing to 28 s.", "r²SCAN single point with band energies, 4 runs (12 atoms, 72 k-points): from 4 s (bands at 128 k-points) to 10 s (bands at 320 k-points) on 16 vCPUs (AMD EPYC), summing to 27 s.", "BoltzTraP2, band interpolation and Boltzmann transport (12 atoms, 5 bands, 495 irreducible k-points): 23 s on 4 vCPUs (AMD EPYC).", "Together these used 11 vCPU-minutes."]}}